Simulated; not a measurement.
{"formula": "Y6Ru5Cu", "space_group": "Cmmm", "property": "relaxed structure and formation energy", "method": {"name": "r²SCAN", "program": "dft", "known_error": "On alloys and other crystals with few anions or none in our tests, it missed measured formation enthalpies by 0.05 eV per atom and volumes by 1.5% on average. Its competing phases and elements may have used any of our builds. Put on one zero, their energies agreed within 0.13 meV per atom in nine of ten, but about one magnetic run in fifty ended in another state."}, "notes": ["A learned potential took the relaxation's first steps, and DFT finished it. No distortion of lower symmetry was looked for, except any that an order of spins or orbitals brings, so the crystal may be unstable against one.", "The hull is built from a list of measured and predicted phases of these elements, in the same method. Most of those were relaxed by a learned potential and then loosely by DFT, which in a few left the potential's cell as it was.", "In our tests the cohesive energies of 22 transition metals missed by 0.4 eV per atom on average, and a compound carries its elements' errors in proportion.", "The states at the Fermi level are averaged over about 0.1 eV.", "A label such as Y1 counts that element's sites, in the structure's order.", "The formation energy is relative to hcp Y (ferromagnetic in r²SCAN, unlike the real metal; the moments lower that metal by about 40 meV per Y atom), hcp Ru and fcc Cu.", "Our list of phases has no other structure of this formula, so none was compared."], "values": {"formation_energy_eV_per_atom": -0.312, "energy_above_hull_meV_per_atom": 15, "cohesive_energy_eV_per_atom": 5.32, "band_gap_eV": 0.0, "states_at_fermi_level_per_eV_per_atom": 0.51, "unenhanced_sommerfeld_coefficient_mJ_per_K2_per_mol_of_atoms": 1.21, "density_g_per_cm3": 7.75, "volume_Å3_per_atom": 19.68, "magnetic_order": "none", "dimensions_of_bonding": 3, "is_polar": false, "nearest_neighbours_Å": {"Y–Ru": 2.92, "Y–Cu": 2.97}, "neighbours": {"Y1": "6 Ru (2 at 2.92, 2 at 2.93 and 2 at 2.94 Å), 2 Cu at 2.97 Å and 6 Y (1 at 3.33, 4 at 3.42 and 1 at 3.47 Å)", "Y2": "7 Ru at 2.92 to 2.96 Å, 1 Cu at 2.98 Å and 6 Y at 3.36 to 3.43 Å", "Ru1": "8 Y (4 at 2.93 and 4 at 2.96 Å), 4 Ru at 3.40 Å and 2 Cu at 3.40 Å", "Ru2": "8 Y (4 at 2.92 and 4 at 2.94 Å) and 6 Ru (4 at 3.40 and 2 at 3.42 Å)", "Ru3": "8 Y (2 at 2.94, 2 at 2.95 and 4 at 2.96 Å), 2 Cu at 3.39 Å and 4 Ru (2 at 3.40 and 2 at 3.43 Å)", "Cu": "8 Y (4 at 2.97 and 4 at 2.98 Å) and 6 Ru (4 at 3.39 and 2 at 3.40 Å)"}, "lowest_mixture_of_other_formulas": [{"formula": "Y4Ru3Cu", "space_group": "P4/mmm", "share_of_atoms": 0.667, "formation_energy_eV_per_atom": -0.329, "structure_is_from": "Alexandria"}, {"formula": "Y3Ru2", "space_group": "I4/mmm", "share_of_atoms": 0.208, "formation_energy_eV_per_atom": -0.331, "structure_is_by_analogy": true}, {"formula": "YRu2", "space_group": "P6_3/mmc", "share_of_atoms": 0.125, "formation_energy_eV_per_atom": -0.314, "structure_is_from": "the Materials Project"}], "energy_above_that_mixture_meV_per_atom": 15}, "structure": {"cell": {"a": 4.819, "b": 14.413, "c": 6.799}, "sites": [["Y", "4k", 0, 0, 0.2451], ["Y", "8n", 0, 0.3313, 0.2476], ["Ru", "2b", 0.5, 0, 0], ["Ru", "4i", 0, 0.1659, 0], ["Ru", "4j", 0, 0.1652, 0.5], ["Cu", "2c", 0.5, 0, 0.5]], "relaxed_in": "r²SCAN", "before_relaxation": {"source": "a calculated one from the Alexandria database", "space_group": "Cmmm", "cell": {"a": 4.859, "b": 14.48, "c": 6.847}, "sites": [["Y", "4k", 0, 0, 0.2454], ["Y", "8n", 0, 0.3311, 0.2478], ["Ru", "2b", 0.5, 0, 0], ["Ru", "4i", 0, 0.1658, 0], ["Ru", "4j", 0, 0.1649, 0.5], ["Cu", "2c", 0.5, 0, 0.5]]}}, "notes_on_the_results": {"notes": ["The relaxed crystal is itself among the listed phases, one from Alexandria.", "No lower state came from starting with parallel or opposed spins."]}, "run_times": {"relaxation_and_ground_state": ["The learned potential PET-MAD, first guess at the structure, which DFT may not use (12 atoms): 12 s on 4 vCPUs (Intel Xeon).", "r²SCAN single point, 7 runs (12 atoms): from 15 s (144 k-points, light settings) to 41 s (144 k-points, spin-polarised, light settings) on 4 vCPUs (AMD EPYC), summing to 2.9 min.", "r²SCAN single point, 5 runs: from 11 s (12 atoms, 420 k-points) to 33 s (24 atoms, 72 k-points, spin-polarised, light settings) on 16 vCPUs (AMD EPYC), summing to 1.9 min.", "r²SCAN relaxation, 2 runs (12 atoms): 10 s (160 k-points, 5 steps) and 19 s (420 k-points, 4 steps) on 16 vCPUs (AMD EPYC).", "r²SCAN single point with band energies (12 atoms, 192 k-points, bands at 190 k-points): 12 s on 16 vCPUs (AMD EPYC).", "Together these used 54 vCPU-minutes."]}}